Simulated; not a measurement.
{"formula": "Mg2TaRh5B2", "space_group": "P4/mbm", "property": "plasma frequency and Fermi velocity", "method": {"name": "r²SCAN", "program": "The DFT code and BoltzTraP2 26.3.1", "known_error": "In our tests on 28 metals, its plasma frequencies missed the measured ones by 13% in the median and were mostly too high, most of all in the magnets Fe and FeSn, at 1.7 and 2.6 times the measured."}, "notes": ["BoltzTraP2 interpolated the bands from 3575 irreducible k-points. The sums over the Fermi surface are at 300 K, without spin–orbit coupling. The plasma frequency is Drude's, unscreened. All electrons are taken to have one mean free path λ, which isn't calculated. Correlations that make electrons heavier are left out."], "structure": {"cell": {"a": 9.442, "c": 2.984}, "sites": [["Mg", "4g", 0.1762, 0.6762, 0], ["Ta", "2a", 0, 0, 0], ["Rh", "2c", 0, 0.5, 0.5], ["Rh", "8j", 0.0718, 0.2182, 0.5], ["B", "4g", 0.3795, 0.8795, 0]], "relaxed_in": "r²SCAN", "starting_structure": "a calculated one from the Alexandria database"}, "values": {"plasma_frequency_eV": 2.86, "rms_fermi_velocity_1e5_m_per_s": 4.19, "resistivity_times_mean_free_path_1e-16_ohm_m2": 28.2, "lowest_plasma_frequency_eV": 2.74, "highest_plasma_frequency_eV": 3.08, "resistivity_times_mean_free_path_along_best_axis_1e-16_ohm_m2": 20.8, "resistivity_times_mean_free_path_along_worst_axis_1e-16_ohm_m2": 34.3}, "ground_state": {"method": "r²SCAN", "program": "dft", "energy_above_hull_meV_per_atom": 29, "magnetic_order": "none"}, "notes_on_the_results": {"notes": ["The plasma frequency is 2.74 eV in the ab plane and 3.08 along c, with a root mean square of 2.86. On their own k-mesh, these sums have 0.24 states per eV and atom at the Fermi level.", "The resistivity times λ is 34.3 × 10⁻¹⁶ Ω m² in the ab plane and 20.8 along c, with a harmonic mean of 28.2."]}, "run_times": {"this_property": ["r²SCAN single point with band energies, 16 runs (20 atoms, 162 k-points): from 7 s (bands at 45 k-points) to 74 s (bands at 715 k-points) on 16 vCPUs, summing to 8.3 min.", "BoltzTraP2, band interpolation and Boltzmann transport, 5 runs (20 atoms): from 6 s (13 bands, 45 irreducible k-points) to 25 s (14 bands, 1,344 irreducible k-points) on 4 vCPUs (AMD EPYC), summing to 56 s.", "BoltzTraP2, band interpolation and Boltzmann transport (20 atoms, 14 bands, 3,575 irreducible k-points): 71 s on 32 vCPUs (AMD EPYC).", "Together these used 2.9 vCPU-hours."]}}